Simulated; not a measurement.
{"formula": "Ti2Ru3Si", "space_group": "Cmmm", "property": "optical response and colour of a metal", "method": {"name": "r²SCAN", "program": "dft", "known_error": "In our tests on 21 metals, its reflectance near 633 nm missed the measured one by 4 percentage points in the median, but by 19 to 28 in copper, TiN and AuAl₂, and in an earlier test by 38 in VN."}, "notes": ["The spectrum is that of independent particles, without local fields or spin–orbit coupling. The free electrons' damping isn't calculated, but taken as 0.1 eV. The transitions between bands are smeared by 0.1 eV, and their lifetimes, which would smooth peaks and dips, are left out.", "A reflectance is a flat surface's at normal incidence, and the colour is that of its mirror reflection in daylight. They and ε are means over polarisations. The film is free-standing and has that mean ε, and the sunlight is AM1.5G. The sphere is far smaller than the wavelength, and a value for a range is a mean over photon energy.", "The lowest plasmon is taken as the first energy at which ε₁ rises through zero with an ε₂ under 2, or under 5 if that zero is sharp. The strongest peak of energy loss can lie far higher. Over 8 eV ε₁ often grazes zero, so the plasmon can be many eV wide, and another zero could have counted. Its energy hasn't been tested against measurement."], "structure": {"cell": {"a": 4.268, "b": 12.826, "c": 5.999}, "sites": [["Ti", "2a", 0, 0, 0], ["Ti", "2d", 0, 0, 0.5], ["Ti", "4i", 0, 0.3325, 0], ["Ru", "4l", 0, 0.5, 0.252], ["Ru", "8n", 0, 0.1692, 0.2581], ["Si", "4j", 0, 0.3377, 0.5]], "relaxed_in": "r²SCAN", "starting_structure": "a calculated one from the Alexandria database"}, "values": {"unscreened_plasma_energy_of_free_electrons_eV": 2.35, "least_unscreened_plasma_energy_over_polarisations_eV": 1.97, "polarisation_of_plasmon_and_onset": "along a", "lowest_plasmon_eV": 19.77, "interband_onset_eV": null, "reflectance_percent": {"450 nm": 58, "550 nm": 57, "633 nm": 55, "650 nm": 55}, "permittivity_at_633_nm": {"ε1": 25, "ε2": 27}, "interband_ε2": {"0.5 eV": 4.3, "0.75 eV": 3.7, "1 eV": 10, "1.25 eV": 21, "1.5 eV": 25, "2 eV": 27, "3 eV": 30, "5 eV": 15}, "colour_CIELAB": {"L*": 80, "a*": -1, "b*": -1, "C*": 2}, "sunlight_absorbed_by_an_opaque_piece_percent": 45, "daylight_through_a_10_nm_film_percent": 12, "width_of_hyperbolic_range_eV": 0.0, "absorption_of_a_small_sphere_in_water_um2_per_um3": {"400 to 700 nm": 6.0, "700 to 1350 nm": 1.7}, "mean_interband_ε2_from_800_to_2500_nm": 13}, "ground_state": {"method": "r²SCAN", "program": "dft", "energy_above_hull_meV_per_atom": 68, "magnetic_order": "none"}, "notes_on_the_results": {"notes": ["The free electrons' plasma energy is 2.35 eV (2.6 along a, 2.5 along b and 2.0 along c). The plasmon is given for light polarised along a, where the crystal conducts best. That polarisation's ε₁ first rises through zero at 0.45 eV, but with an ε₂ of 19 that is too damped to count as a plasmon. The lowest zero that is sharp, or has little loss, is the plasmon at 19.77 eV.", "Up to 8 eV, the mean ε₂ of the transitions between bands has a local peak of 34 at 2.5 eV. For light polarised along a, the ε₂ of the transitions between bands is already over 1 at 0.3 eV, the lowest energy that is looked at, so no onset is given. A clear window, in which it stays under 1 just above the plasmon, is looked for only where the plasmon lies under 5 eV.", "At 633 nm, depending on the polarisation, it reflects 54% along a, 52% along b and 58% along c, a contrast of 5 points by the unrounded values.", "The absorption of a small sphere of it in water has no strong, clear peak between 0.5 and 5 eV, but rises to 35 μm² per μm³ by 5 eV. The sphere's plasmon needs ε₁ near −3.5 and a small ε₂.", "From 3.34 eV to 3.82 eV, ε₁ is negative for one polarisation and positive for another, and that is the widest of several such stretches. But to count as hyperbolic it has to be larger in size than ε₂ in both, and no such range is 0.05 eV wide. Within that stretch it comes nearest at 3.56 eV, where ε is −2.6 + 27i along a, 1.5 + 28i along b and 2.7 + 29i along c."]}, "run_times": {"this_property": ["r²SCAN single point with independent-particle optics (12 atoms, 420 k-points, 210-point k-mesh for the optics, 179 bands, k·p interpolation between the k-points): 3.7 min on 4 vCPUs (Intel Xeon)."]}}